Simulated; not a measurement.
{"formula": "Sm3Ti3O8Se2", "space_group": "P2_1/m", "property": "orbital make-up of the electronic states", "method": {"name": "r²SCAN+U (U = 1.4 eV on Ti), with Löwdin's projections of the states", "program": "our DFT code", "known_error": "In our tests on eleven compounds of Cr to Ni, VASP's U, which acts on other orbitals than our DFT code's, gave the d states 1 to 9 points more of the valence edge, in one made the lowest empty state another band's, and moved the d states' centre up by up to 0.4 eV and the anion's p down by up to 0.6 in the five where those were compared, while another choice of orbitals often changes a share by 10 to 60% of itself."}, "notes": ["Our DFT code projects the states on free atoms' orbitals, made orthogonal by Löwdin's method, and our own script averages over energy, so counts and shares are approximate.", "A shell's centre is the mean energy of the middle 80% of its filled states, over all its element's atoms, and its marks are the means around their 10% and 90% points. Its count includes its share of the bonds, so a formally empty shell has one too.", "What a shell has below the lowest energy that is counted, as in the 2s bands of N, O and F, is left out, so its count can be short.", "Energies are from the valence-band top, and states are counted down to −12 eV. A shell may have gaps between its marks, so its centre is a mean and needn't be a level. Weight in a distant band can pull a mark far out, and the centre too.", "The U lowers the filled states of the shell that it acts on and raises the empty ones, so these figures depend on its size.", "The shares of the highest filled and the lowest empty state are means over any states that are degenerate with them. Those within 0.3 eV can differ, since a flatter band nearby can outweigh that state.", "The rest of the states lies in shells that aren't named, such as most elements' outer s, or in no orbital, as between the atoms. Most metals' empty p shells aren't projected on, so their neighbours' counts and shares take in part of that weight.", "The d shell of Sm is wide enough to take in part of the neighbours' states, so its weight in the filled states can be too high.", "These states are calculated without spin–orbit coupling, which would split Se 4p.", "The remaining notes are on the crystal's structure and ground state.", "Sm is calculated as trivalent, with its 4f electrons held in the core, so their moment and levels are left out. Its PAW file is pslibrary's, regenerated with an added f projector that was set by agreement with VASP.", "Sm's empty 4f level may really lie below the conduction band, and narrow the gap.", "r²SCAN+U can choose the wrong magnetic order, or give one to a crystal that really has none.", "A U can give moments to a compound with one d electron that really has none, as it does the metal SrVO₃, and VO₂, whose ions really pair."], "caution": "The crystal's structure or ground state is in some doubt; see the notes after the results.", "structure": {"cell": {"a": 9.874, "b": 3.857, "c": 13.457, "beta": 111.08}, "sites": [["Sm", "2e", 0.0502, 0.25, 0.1624], ["Sm", "2e", 0.4113, 0.25, 0.5919], ["Sm", "2e", 0.5865, 0.25, 0.9165], ["Ti", "2e", 0.6831, 0.25, 0.2288], ["Ti", "2e", 0.8074, 0.25, 0.5977], ["Ti", "2e", 0.9465, 0.25, 0.4028], ["O", "2e", 0.0017, 0.25, 0.5718], ["O", "2e", 0.1771, 0.25, 0.4284], ["O", "2e", 0.3617, 0.25, 0.7644], ["O", "2e", 0.5559, 0.25, 0.0831], ["O", "2e", 0.6106, 0.25, 0.5306], ["O", "2e", 0.7381, 0.25, 0.3874], ["O", "2e", 0.8729, 0.25, 0.2432], ["O", "2e", 0.8803, 0.25, 0.74], ["Se", "2e", 0.1613, 0.25, 0.9825], ["Se", "2e", 0.3859, 0.25, 0.2524]], "relaxed_in": "r²SCAN+U (U = 1.4 eV on Ti)", "starting_structure": "a calculated one from the Materials Project"}, "values": {"filled_shells": {"Sm 5d": {"electrons_per_atom": 1.3, "centre_eV": -4.01, "lower_mark_eV": -5.8, "upper_mark_eV": -1.5}, "Ti 3d": {"electrons_per_atom": 2.0, "centre_eV": -4.9, "lower_mark_eV": -6.5, "upper_mark_eV": -0.7}, "O 2p": {"electrons_per_atom": 4.9, "centre_eV": -4.72, "lower_mark_eV": -6.3, "upper_mark_eV": -3.2}, "Se 4p": {"electrons_per_atom": 4.7, "centre_eV": -2.09, "lower_mark_eV": -3.8, "upper_mark_eV": -1.2}}, "shares_within_0.3_eV_of_the_valence_band_top_percent": {"Ti 3d": 80, "O 2p": 14, "Se 4p": 2, "Sm 5d": 2, "the rest": 2}, "shares_within_0.3_eV_of_the_conduction_band_bottom_percent": {"Ti 3d": 87, "O 2p": 10, "Sm 5d": 2, "the rest": 1}, "shares_of_the_highest_filled_state_percent": {"Ti 3d": 79, "O 2p": 15, "Se 4p": 3, "Sm 5d": 1, "the rest": 2}, "shares_of_the_lowest_empty_state_percent": {"Ti 3d": 87, "O 2p": 9, "Sm 5d": 3, "the rest": 1}}, "ground_state": {"method": "r²SCAN+U", "program": "our DFT code", "energy_above_hull_meV_per_atom": 0, "magnetic_order_without_4f_moments": "antiferromagnetic"}, "notes_on_the_results": {"notes": ["The remaining notes are on the crystal's structure and ground state.", "The electrons with a U may settle in several states, and this is the lowest that a search found in this cell."]}, "run_times": {"this_property": ["Our DFT code, r²SCAN+U single point with density of states (32 atoms, 96 k-points, 420-point k-mesh for the density of states, spin-polarised): 30 min on 16 vCPUs (Intel Xeon)."]}}